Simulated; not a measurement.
{"fragment": "PF", "formula": "PF", "face": "CoSi(100)", "about": "Part of a network of reactions for the thermal atomic layer deposition of CoSi on itself. The slab was cut from the crystal at rev-vdW-DF2's lattice (a = 4.419 Å), and is 7.5 Å thick, with its lowest 50% of atoms held and Co and Si outermost. In rev-vdW-DF2 it had the lowest surface energy, by only 1 to 3%, of 29 endings of 6 low-index faces that aren't polar, each in its smallest cell, at chemical potentials midway between those of the film's equilibria with its two neighbouring solids. In rev-vdW-DF2's tests of this slab with Cl, CO and an adatom, a finer k-mesh than the energies' moved an energy of adsorption by up to 0.008 eV (0.5%), a wider cell (where the site was the same) by 0.005 eV (0.3%), and more held layers by 0.01 eV (0.7%), where the percentages are of those energies' mean size. The clean slab has no moment in rev-vdW-DF2, but r²SCAN+rVV10 has a magnetic state that is 20 meV an atom lower, which isn't used.", "method": "Plane-wave PAW DFT. rev-vdW-DF2 made the structures and vibrations, from starts that learned potentials proposed, and r²SCAN+rVV10, optB88-vdW and RPBE are single points on those structures. optB88-vdW is close kin to rev-vdW-DF2, so their agreement shows little, and RPBE has no dispersion, so it binds large fragments too weakly. A star marks what is adsorbed. Each fragment is alone in its cell on a clean face, where a film that grows is crowded and rough. Energies are electronic, with no zero-point energy unless they say so. The slab is Co48Si48, with its lowest 48 atoms held, in a cell of 1.17 nm² by 22.5 Å, with a dipole correction. Its k-mesh is 2×2 shifted for structures and 3×3 for energies, which are extrapolated from a Gaussian smearing of 0.2 eV. Each energy had a search for lower electronic states. rev-vdW-DF2's also tested for a magnet, and the other methods have spin only where it found one. Free molecules and solids were relaxed in rev-vdW-DF2 too, in cells and meshes of their own, and each method has one cutoff for them and the slab. Atoms count as bonded within 1.22 times the sum of their covalent radii plus 0.1 Å, and hollows of different stacking aren't told apart. Wavenumbers are with the slab held still, so by the reduced mass the stretch of a bond to one of its atoms is too low, by up to about half where that atom is much the lighter.", "search": "The learned potential PET-MAD relaxed 40 starts, which were made by docking it at random sites. It then tried 16 changes to the lowest. Another learned potential relaxed 48 more starts. DFT relaxed 5 of the proposed structures.", "known_errors": ["Against 9 binding energies of H, O and small molecules on Ru, Rh and Ir, derived from measurements, the mean absolute error was 0.33 eV (29% of the mean size) in rev-vdW-DF2, 0.49 (43%) in r²SCAN+rVV10, 0.33 (29%) in optB88-vdW and 0.29 (25%) in RPBE. In rev-vdW-DF2, all of them were too strong. RPBE's error is mostly that of NH₃ and two alkanes, which it binds too weakly or not at all. In rev-vdW-DF2, 7 differences between them of over 0.2 eV (0.61 on average) were 25% off, and 100% had the right sign. So rev-vdW-DF2 missed our pass mark (0.2 eV and 25%, with differences under 50% off and 85% right in sign). Trends between faces are barely tested. No measured case had a halogen, a precursor or a large ligand, or was on Mo or a compound.", "A random 75 early fragments were searched again, about three times as hard and from another seed. In rev-vdW-DF2 that found a state over 0.1 eV lower (3% of a mean formation energy) in 6 of them, by at most 0.8 eV. The larger ones among them had had about 50 to 65 starts on PET-MAD, where later ones have 112."], "first_starts_that_became_something_else_on_PET-MAD": {"F* + P*": 10}, "formation_energy_eV": {"reaction": "HF(g) + PH3(g) → PF* + 2 H2(g)", "rev-vdW-DF2": -1.08, "r²SCAN+rVV10": -1.07, "optB88-vdW": -1.13, "RPBE": -0.54, "range": "0.59 eV, 62% of their mean size (0.06 eV without RPBE)", "signs": "agree"}, "in_rev-vdW-DF2": {"bonded": "P to 1 Co and 1 Si", "bonds_to_the_slab_Å": {"P2–Co(s)": [2.15], "P2–Si(s)": [2.29]}, "own_bonds_Å": {"F1–P2": 1.65}, "bader_charge_e": -0.42, "bader_charges_e": {"F1": -0.8, "P2": 0.38}, "work_function_eV": {"clean": 4.79, "with_it": 5.12}, "d_band_centre_of_the_bonded_atoms_when_clean_eV": -1.05, "largest_move_of_a_slab_atom_Å": 0.17, "wavenumbers_cm-1": "57 110 187 247 312 682", "poses_and_their_eV_above_it_on_the_structures_mesh": [["P to 1 Co and 1 Si", 0.0], ["P to 2 Co and 2 Si", 0.04], ["P to 1 Co and 1 Si", 0.05], ["P to 2 Co and 3 Si", 0.13], ["P to 2 Co and 1 Si", 0.25]], "structure_Å": "F1 0.00 0.00 2.53; P2 0.69 1.34 1.87; Si(s) -0.61 2.02 0.11; Co(s) 1.70 0.89 0.03"}, "run_times": ["a search for a fragment's poses with the learned potential PET-MAD (98 atoms): 186 s on 16 vCPUs (AMD EPYC).", "relaxations with a learned potential, and not DFT (98 atoms): 6 s on one shared H100.", "rev-vdW-DF2 relaxation of a slab, 6 runs (96 to 98 atoms): 26 to 206 s each on 16 vCPUs (AMD EPYC, Intel Xeon).", "rev-vdW-DF2 single point on a slab, with a search for lower electronic states, 4 runs (96 to 98 atoms): 20 to 889 s each on 16 vCPUs (AMD EPYC, Intel Xeon).", "r²SCAN+rVV10 single point on a slab, with a search for lower electronic states, 2 runs (96 to 98 atoms): 140 to 226 s each on 16 vCPUs (AMD EPYC, Intel Xeon).", "optB88-vdW single point on a slab, with a search for lower electronic states, 2 runs (96 to 98 atoms): 38 to 41 s each on 16 vCPUs (AMD EPYC).", "RPBE single point on a slab, with a search for lower electronic states, 2 runs (96 to 98 atoms): 33 to 45 s each on 16 vCPUs (AMD EPYC).", "rev-vdW-DF2 force constants of an adsorbate by finite differences in the DFT code (98 atoms): 529 s on 16 vCPUs (Intel Xeon)."]}